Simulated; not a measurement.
{"formula": "C8H5FeNO2S", "space_group": "P2_1/m", "property": "magnetic ground state among collinear orders", "method": {"name": "r²SCAN+rVV10", "program": "dft", "known_error": "On insulators without a U in our tests, it told rightly whether a magnet has a net moment or is an antiferromagnet in 124 of 135, missed measured ordered moments by 0.4 μB on average, and gave an order to 9 of 22 that really have none. Its competing phases and elements may have used any of our builds. Put on one zero, their energies agreed within 0.13 meV per atom in nine of ten, but about one magnetic run in fifty ended in another state."}, "notes": ["In a crystal of molecules, the gap in r²SCAN+rVV10 was typically 35 to 45% narrower than by G₀W₀ in our tests."], "values": {"magnetic_order": "none", "kind_of_order_is_decided_in_this_method": true, "net_moment_μB_per_formula_unit": 0.0}, "structure": {"cell": {"a": 6.196, "b": 8.759, "c": 7.811, "beta": 91.02}, "sites": [["N", "2e", 0.082, 0.25, 0.0551], ["H", "2e", 0.6378, 0.25, 0.1079], ["H", "4f", 0.303, 0.596, 0.4191], ["H", "4f", 0.3419, 0.5012, 0.0937], ["Fe", "2e", 0.9413, 0.25, 0.8368], ["C", "2e", 0.1695, 0.25, 0.1896], ["C", "2e", 0.6443, 0.25, 0.9697], ["C", "4f", 0.1024, 0.1003, 0.7603], ["C", "4f", 0.3188, 0.6692, 0.3088], ["C", "4f", 0.3404, 0.6186, 0.1352], ["O", "4f", 0.2024, -0.0002, 0.712], ["S", "2e", 0.2938, 0.25, 0.3732]], "relaxed_in": "r²SCAN+rVV10", "starting_structure": "a measured one from the Crystallography Open Database"}, "ground_state": {"method": "r²SCAN+rVV10", "program": "dft", "energy_above_hull_meV_per_atom": 332}, "notes_on_the_results": {"notes": ["No moments survive from a start with parallel spins."]}}